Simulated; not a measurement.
{"formula": "Sc4Ta2Sn3C3", "space_group": "C2/c", "property": "plasma frequency and Fermi velocity", "method": {"name": "r²SCAN", "program": "The DFT code and BoltzTraP2 26.3.1", "known_error": "In our tests on 28 metals, its plasma frequencies missed the measured ones by 13% in the median and were mostly too high, most of all in the magnets Fe and FeSn, at 1.7 and 2.6 times the measured."}, "notes": ["BoltzTraP2 interpolated the bands from 3383 irreducible k-points. The sums over the Fermi surface are at 300 K, without spin–orbit coupling. The plasma frequency is Drude's, unscreened. All electrons are taken to have one mean free path λ, which isn't calculated. Correlations that make electrons heavier are left out."], "values": {"plasma_frequency_eV": 3.32, "rms_fermi_velocity_1e5_m_per_s": 4.55, "resistivity_times_mean_free_path_1e-16_ohm_m2": 22.2, "lowest_plasma_frequency_eV": 2.13, "highest_plasma_frequency_eV": 3.82, "resistivity_times_mean_free_path_along_best_axis_1e-16_ohm_m2": 17.9, "resistivity_times_mean_free_path_along_worst_axis_1e-16_ohm_m2": 39.8}, "structure": {"cell": {"a": 9.942, "b": 5.754, "c": 14.671, "beta": 103.26}, "sites": [["Sc", "8f", 0.1124, 0.0745, 0.0863], ["Sc", "8f", 0.2166, 0.0886, 0.4137], ["Ta", "8f", 0.0617, 0.4129, 0.9242], ["Sn", "4e", 0, 0.8949, 0.25], ["Sn", "8f", 0.1556, 0.4285, 0.2482], ["C", "4c", 0.25, 0.25, 0], ["C", "8f", 0.0784, 0.2642, 0.4999]], "relaxed_in": "r²SCAN", "starting_structure": "a calculated one from the Open Quantum Materials Database"}, "ground_state": {"method": "r²SCAN", "program": "dft", "energy_above_hull_meV_per_atom": 14, "magnetic_order": "none"}, "notes_on_the_results": {"notes": ["The plasma frequency is 3.82 eV along a, 3.74 along b and 2.13 normal to the ab plane, with a root mean square of 3.32. On their own k-mesh, these sums have 0.35 states per eV and atom at the Fermi level.", "The resistivity times λ is 17.9 × 10⁻¹⁶ Ω m² at 2° from a, 18.4 along b and 39.8 at 2° from the normal to the ab plane, with a harmonic mean of 22.2."]}, "run_times": {"this_property": ["r²SCAN single point with band energies, 13 runs (24 atoms, 120 k-points): from 51 s (bands at 57 k-points) to 6.3 min (bands at 846 k-points) on 16 vCPUs (Intel Xeon), summing to 40 min.", "BoltzTraP2, band interpolation and Boltzmann transport, 4 runs (24 atoms): from 3 s (6 bands, 57 irreducible k-points) to 7 s (7 bands, 1,116 irreducible k-points) on 4 vCPUs (Intel Xeon), summing to 20 s.", "BoltzTraP2, band interpolation and Boltzmann transport (24 atoms, 7 bands, 3,383 irreducible k-points): 29 s on 32 vCPUs (Intel Xeon).", "Together these used 11 vCPU-hours."]}}